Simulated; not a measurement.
{"formula": "HfTe4Cl6", "space_group": "P-1", "property": "spin–orbit splittings at the band edges", "method": {"name": "r²SCAN with spin–orbit coupling", "program": "dft", "known_error": "In our tests on 11 semiconductors with no atom heavier than tellurium, r²SCAN's split-off energies were typically 5% under the measured ones (in Carrier and Wei, arXiv:cond-mat/0403409), while its gaps are usually too narrow, and its spin splittings have had only one test against measurement (Sakano et al., arXiv:1205.3005)."}, "notes": ["The bands, and so the gap, were made self-consistent with spin–orbit coupling, with no atom moved.", "The crystal has an inversion, which with time reversal keeps every level twofold, so no band's spins are split.", "Coordinates of k are in the reciprocal axes of the conventional cell."], "caution": "The crystal's structure or ground state is in some doubt; see the notes after the results.", "values": {"r²SCAN_gap_without_the_coupling_eV": 1.09, "r²SCAN_gap_with_the_coupling_eV": 1.13, "valence_top_at": "zone-boundary point k = (0.5, 0, 0)", "conduction_bottom_at": "zone-boundary point k = (0.5, 0, 0)", "valence_spin_splitting_meV": 0, "valence_spin_splitting_coefficient_α_eV_Å": 0, "conduction_spin_splitting_meV": 0, "conduction_spin_splitting_coefficient_α_eV_Å": 0}, "structure": {"cell": {"a": 6.672, "b": 6.707, "c": 8.035, "alpha": 73.62, "beta": 76.56, "gamma": 85.37}, "sites": [["Hf", "1a", 0, 0, 0], ["Te", "2i", 0.2731, 0.681, 0.451], ["Te", "2i", 0.4894, 0.5849, 0.7092], ["Cl", "2i", 0.122, 0.641, 0.1111], ["Cl", "2i", 0.211, 0.0178, 0.7001], ["Cl", "2i", 0.2814, 0.1317, 0.0803]], "relaxed_in": "r²SCAN+rVV10", "starting_structure": "a measured one from the Crystallography Open Database"}, "ground_state": {"method": "r²SCAN+rVV10", "program": "dft", "energy_above_hull_meV_per_atom": 6, "magnetic_order": "none"}, "notes_on_the_results": {"notes": ["Without the coupling, neither edge is a threefold level that lies clear of the other bands, so no split-off energy is given.", "The remaining notes are on the crystal's structure and ground state.", "In our tests on crystals of molecules, so narrow a gap in r²SCAN+rVV10 was typically 25 to 40% narrower than HSE06's."]}, "run_times": {"this_property": ["r²SCAN single point (11 atoms, 36 k-points): 15 s on 4 vCPUs (Intel Xeon).", "r²SCAN single point (11 atoms, 120 k-points): 9 s on 16 vCPUs (Intel Xeon).", "r²SCAN single point with band energies, 2 runs (11 atoms, 36 k-points): 5 s (bands at 54 k-points) and 11 s (bands at 118 k-points) on 16 vCPUs.", "r²SCAN+SOC single point with band energies (11 atoms, 36 k-points, with a search for the band edges over many further k-points): 18 s on 16 vCPUs (Intel Xeon).", "Together these used 12 vCPU-minutes."]}}